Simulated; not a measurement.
{"formula": "Rb2HgTe", "space_group": "Fm-3m", "property": "refractive index and optical absorption", "method": {"name": "r²SCAN+rVV10 by independent particles, moved to HSE06's gap, without excitons, local fields, phonons or spin–orbit coupling", "program": "dft", "known_error": "In our tests on 54 crystals with direct gaps over 1.2 eV, it missed the refractive index measured below the gap by 3% on average, while Abbe numbers were about a quarter too high, and absorption near the edge was often only half the measured."}, "notes": ["If p, d or f levels of Hg and Te form a band edge, spin–orbit coupling mixes them, which can brighten a weak or forbidden transition, though not one that parity forbids.", "The onsets share the error of HSE06's gap. In our tests on 150 semiconductors to which it gave 1 to 4 eV, HSE06 missed the measured gap by 0.3 eV on average, and was up to about 1 eV too narrow in ionic ones.", "The remaining notes are on the crystal's structure and ground state.", "The gap in r²SCAN+rVV10 is typically 20 to 30% too narrow, by our tests.", "With spin–orbit coupling a gap in r²SCAN+rVV10 is usually too narrow, so it needn't be nearer the real one than the gap without."], "caution": "Some of these results are doubtful; see the notes after them.", "values": {"refractive_index_at_long_wavelengths": 2.41, "electronic_permittivity": 5.82, "refractive_index_at_589_nm": 2.83, "abbe_number": null, "onset_of_direct_absorption_at_1_per_μm_eV": 2.74, "onset_above_band_gap_eV": 0.11, "onset_of_direct_absorption_at_10_per_μm_eV": 2.81, "direct_absorption_at_589_nm_per_μm": 0, "efficiency_of_an_ideal_solar_cell_0.5_μm_thick_by_direct_absorption_percent": 8.3}, "structure": {"cell": {"a": 8.505}, "sites": [["Rb", "8c", 0.25, 0.25, 0.25], ["Hg", "4a", 0, 0, 0], ["Te", "4b", 0.5, 0.5, 0.5]], "relaxed_in": "r²SCAN+rVV10", "starting_structure": "a calculated one from the Alexandria database"}, "ground_state": {"method": "r²SCAN+rVV10", "program": "dft", "energy_above_hull_meV_per_atom": 6, "magnetic_order": "none"}, "notes_on_the_results": {"notes": ["Every transition is moved up by 0.28 eV, which makes the least direct gap 2.63 eV, as in HSE06. That is also its band gap.", "The transition across r²SCAN+rVV10's least direct gap, at L, is weak: its Kane energy 2|p|²/m is 0.13 eV, as a mean over polarisations. The first transition at that point whose mean Kane energy is 1 eV or more lies 0.35 eV higher.", "Up to 10 eV, the mean ε₂, smoothed by 0.1 eV, has peaks of 16 at 3.3 eV, 5.2 at 6.6 eV and 5.5 at 7.6 eV.", "The index rises by 0.5893 from 656 to 486 nm, for an Abbe number of 3.1, which doesn't count, since the crystal absorbs at or near those wavelengths.", "Sunlight (AM1.5G) offers 4.7 mA/cm² above the band gap of 2.63 eV, of which a film 500 nm thick on a mirror, with no reflection at its front, absorbs 3.9. With only the radiative loss of a perfect absorber with that gap, a film's efficiency would be 8.3%.", "Spin–orbit coupling, which is left out, narrows the least direct gap by 0.35 eV, and may move the onsets by as much. A solar cell's efficiency could be far from this one."]}, "run_times": {"this_property": ["HSE06 single point with band energies (4 atoms, 4×4×4 k-mesh, bands at 4 k-points): 7 s on 16 vCPUs (Intel Xeon).", "r²SCAN+rVV10 single point with independent-particle optics (4 atoms, 5×5×5 k-mesh, 54 bands, k·p interpolation between the k-points): 14 s on 4 vCPUs (Intel Xeon).", "r²SCAN+rVV10 single point with independent-particle optics (4 atoms, 5×5×5 k-mesh, 1 k-point for the optics, 10 empty bands): 8 s on 4 vCPUs (Intel Xeon).", "Together these used 3.3 vCPU-minutes."]}}